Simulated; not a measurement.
{"formula": "Bi2Mo3O12", "space_group": "P2_1/c", "property": "the electronic and static permittivities, Born charges and optical vibrations at Γ", "method": {"name": "the dielectric response, starting from the crystal as relaxed in HSE06+D3", "program": "our DFT code", "run_in": "HSE06+D3", "by_quantity": ["birefringence: HSE06+D3, of the electrons alone, at long wavelengths; in size", "refractive index: HSE06+D3, of the electrons alone, at long wavelengths"], "in_general": "Perturbation theory gives the electronic permittivity and, except in most magnets, the Born charges. Where it can't take the ground state's functional, another stands in. Harmonic vibrations give the ions' part. Against measurements, r²SCAN's electronic permittivity was typically 5% off (HSE06's 2%), at worst 31% high or 66% low, and the top frequency 3%. Across 120 crystals, r²SCAN's static permittivity was typically 4% off below 20, and 21% above. Our DFT code gives the electrons' response and force constants. A repeat uses VASP. Our own scripts take slopes where runs give only forces or Berry phases, impose symmetry and sum rules, find the modes, and apply Gonze and Lee's formulas.", "caveats": ["Our DFT code calculated the response to a field and the vibrations at Γ by perturbation theory in HSE06+D3, for the relaxed crystal. The force constants come from a coarser k-mesh than usual, and are corrected by the change that r²SCAN shows between the two. The field's k-mesh was a little too coarse. So the response is corrected by two thirds of the change that r²SCAN shows from that mesh to a converged one, since HSE06's electronic permittivity changed by about that share in our tests.", "Those differ slightly, which adds to the error of any difference between the runs, and can by itself fail a check."]}, "caution": "Some of these results are doubtful; see the notes after them.", "values": {"electronic_permittivity": 4.7, "static_permittivity": 23.7, "refractive_index": 2.168, "birefringence": 0.128, "lowest_optical_vibration_at_Γ_in_cm⁻¹": 37, "highest_vibration_at_Γ_without_the_longitudinal_shift_in_cm⁻¹": 1032, "highest_vibration_at_Γ_with_the_longitudinal_shift_in_cm⁻¹": 1032}, "structure": {"cell": {"a": 7.646, "b": 11.427, "c": 11.835, "beta": 114.8}, "sites": [["Bi", "4e", 0.0956, 0.1288, 0.4197], ["Bi", "4e", 0.261, 0.6367, 0.757], ["Mo", "4e", 0.0351, 0.6128, 0.4175], ["Mo", "4e", 0.2651, 0.1313, 0.8027], ["Mo", "4e", 0.4219, 0.6486, 0.1088], ["O", "4e", 0.0499, 0.2084, 0.8028], ["O", "4e", 0.0636, 0.0534, 0.2416], ["O", "4e", 0.1367, 0.2086, 0.0818], ["O", "4e", 0.1305, 0.5507, 0.5787], ["O", "4e", 0.1609, 0.0582, 0.6627], ["O", "4e", 0.219, 0.6952, 0.1499], ["O", "4e", 0.2232, 0.7019, 0.4305], ["O", "4e", 0.2907, 0.5609, 0.9797], ["O", "4e", 0.3109, 0.0295, 0.9138], ["O", "4e", 0.3823, 0.2041, 0.432], ["O", "4e", 0.4583, 0.0497, 0.2787], ["O", "4e", 0.4914, 0.1869, 0.7982]], "relaxed_in": "HSE06+D3", "starting_structure": "a calculated one from the Materials Project"}, "notes_on_the_results": {"notes": ["Our DFT code calculated the response to a field and the vibrations at Γ by perturbation theory in HSE06+D3, for the relaxed crystal. The force constants come from a coarser k-mesh than usual, and are corrected by the change that r²SCAN shows between the two. The field's k-mesh was a little too coarse. So the response is corrected by two thirds of the change that r²SCAN shows from that mesh to a converged one, since HSE06's electronic permittivity changed by about that share in our tests. Uncorrected, its mean is 4.67.", "Electronic permittivity ε∞, with the ions held: 4.48 along b, and from 4.59 to 5.04 in the plane of a and c, with a mean of 4.70. Well below the gap and above the vibrations, the mean gives a refractive index of 2.168, and the birefringence is 0.128.", "Born charges in e, as means over directions, with their range over an element's sites: Bi +5.16 to +5.42, Mo +5.18 to +6.03, O −2.89 to −1.34.", "Static permittivity, with the ions free and the cell held: 19.1 along b, and from 16.7 to 35.4 in the plane of a and c, with a mean of 23.7. Of the 19.0 that the ions add to the mean, 2.29 comes from the vibration at 95 cm⁻¹ (kinetic energy 37% O, 35% Mo and 28% Bi) and 1.92 from that at 97 cm⁻¹ (38% Mo, 35% Bi and 27% O). The lowest vibration that adds 0.1 or more is at 37 cm⁻¹ (52% Bi, 28% Mo and 20% O), and adds 0.23. The polar vibrations' mean frequency, weighted by what each adds and taken over inverse squares, is 100 cm⁻¹.", "Optical vibrations at Γ, without the longitudinal shift, run from 37 to 1032 cm⁻¹, and number 201. The lowest one's kinetic energy is 52% Bi, 28% Mo and 20% O, and the highest one's 87% O and 13% Mo. With the field that a long polar wave brings, the polar vibrations reach 1029 cm⁻¹ at most, so the highest frequency is still the 1032 of one that isn't polar."], "on_the_method": {"caveats": ["D3's coefficients change steeply with this crystal's size, which may have given it a false cell, energy, modulus or magnetic order."]}}, "run_times": {"this_calculation": ["Our DFT code, HSE06+D3 DFPT Γ-point phonons with their ground state (68 atoms, 6 k-points): 5.1 h on 32 vCPUs (AMD EPYC).", "Our DFT code, r²SCAN DFPT Γ-point phonons with their ground state, 2 runs (68 atoms): 5.0 min (6 k-points) and 14 min (20 k-points) on 16 vCPUs (Intel Xeon).", "Our DFT code, HSE06 single point (68 atoms, 6 k-points): 2.4 min on 16 vCPUs (Intel Xeon).", "Our DFT code, HSE06 DFPT permittivity and Born charges with their ground state (68 atoms, 6 k-points): 68 min on 32 vCPUs (Intel Xeon).", "Our DFT code, r²SCAN DFPT permittivity and Born charges with their ground state (68 atoms, 6 k-points): 22 min on 16 vCPUs (Intel Xeon).", "Our DFT code, r²SCAN DFPT permittivity and Born charges with their ground state (68 atoms, 20 k-points, further k-points of its own for the field's response): 69 s on 16 vCPUs (AMD EPYC).", "Together these used 210 vCPU-hours."]}}